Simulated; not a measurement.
{"formula": "RbSrCoH6", "space_group": "F-43m", "property": "refractive index and optical absorption", "method": {"name": "r²SCAN by independent particles, moved to HSE06's gap, without excitons, local fields, phonons or spin–orbit coupling", "program": "dft"}, "notes": ["The onsets share the error of HSE06's gap. In our tests on eight compounds of Cr, Fe, Co or Ni without moments, HSE06's gap was always wider than the measured one, by 0.5 to 2.3 eV, about as much as it lay above plain r²SCAN's.", "The remaining notes are on the crystal's structure and ground state.", "The gap in r²SCAN is typically 20 to 30% too narrow, by our tests."], "caution": "Some of these results are doubtful; see the notes after them.", "values": {"refractive_index_at_long_wavelengths": 1.77, "electronic_permittivity": 3.15, "refractive_index_at_589_nm": 1.81, "abbe_number": 35, "onset_of_direct_absorption_at_1_per_μm_eV": 4.66, "onset_above_band_gap_eV": 0.34, "onset_of_direct_absorption_at_10_per_μm_eV": 5.89, "direct_absorption_at_589_nm_per_μm": 0, "efficiency_of_an_ideal_solar_cell_0.5_μm_thick_by_direct_absorption_percent": 0.0}, "structure": {"cell": {"a": 7.719}, "sites": [["Rb", "4a", 0, 0, 0], ["Sr", "4b", 0.5, 0.5, 0.5], ["Co", "4c", 0.25, 0.25, 0.25], ["H", "24g", 0.0492, 0.25, 0.25]], "relaxed_in": "r²SCAN", "starting_structure": "a guess, made by putting other elements into a structure that a learned potential had relaxed, and scaling its cell"}, "ground_state": {"method": "r²SCAN", "program": "dft", "energy_above_hull_meV_per_atom": 1, "magnetic_order": "none"}, "notes_on_the_results": {"notes": ["The shift to HSE06's gap, of 1.94 eV, is probably set by d or f levels. It would then be false for the other transitions, and this spectrum far from the real one.", "Every transition is moved up by 1.94 eV, which makes the least direct gap 4.33 eV, as in HSE06. That is also its band gap, to within 0.02 eV.", "The transition across r²SCAN's least direct gap, at X, is weak: its Kane energy 2|p|²/m is 0.02 eV, as a mean over polarisations. That is summed over the 2 transitions within about 0.03 eV of the lowest. The first transition at that point whose mean Kane energy is 1 eV or more lies 1.41 eV higher.", "Direct absorption that is under 1 per μm, but can still matter in a thick piece, begins at the least direct gap of 4.33 eV.", "Up to 11 eV, the mean ε₂, smoothed by 0.1 eV, has peaks of 5.2 at 6.9 eV, 6.2 at 7.4 eV and 3.7 at 9.7 eV.", "Spin–orbit coupling, which is left out, narrows the band gap by 0.05 eV, and may move the onsets by as much.", "If this gap lies between the filled and the empty d levels of Co, HSE06 may overstate it, since in pyrite it sets such levels over 1 eV farther apart than GW does (Zhang and Jiang, 2021, Front. Chem. 9, 747972). The onsets would then be too high, and the index too low."], "on_the_method": {"known_error": "In our test on pyrite, in which so large a shift was set by d levels, this method put the edge of absorption over 1 eV too high."}}, "run_times": {"this_property": ["HSE06 single point with band energies (9 atoms, 5×5×5 k-mesh, bands at 3 k-points): 16 s on 16 vCPUs (Intel Xeon).", "r²SCAN single point with independent-particle optics (9 atoms, 5×5×5 k-mesh, 58 bands, k·p interpolation between the k-points): 27 s on 4 vCPUs (Intel Xeon).", "r²SCAN single point with independent-particle optics (9 atoms, 5×5×5 k-mesh, 1 k-point for the optics, 24 empty bands): 10 s on 4 vCPUs (Intel Xeon).", "Together these used 6.7 vCPU-minutes."]}}